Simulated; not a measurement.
{"formula": "C14H10N4O6S", "space_group": "P-1", "property": "Bader charges", "method": {"name": "r²SCAN+rVV10, with Bader's analysis of the density", "program": "our DFT code", "known_error": "In our tests on over 100 crystals, our DFT code's and VASP's mean charges of an element differed by 0.01 e in the median, and by about 0.3 e at most, in perchlorates, where our DFT code's match a calculation with all the electrons."}, "notes": ["Sites are numbered by element in the order of the structure's list, and are given only where an element's atoms differ by 0.05 e or more.", "A Bader charge is not an oxidation state: in a salt it's usually smaller, and in an alloy it also counts how the atoms share the space.", "Our own script averages the atoms' charges, and gives any maximum of the density on a bond between two like atoms of a non-metal or metalloid to those atoms."], "caution": "The crystal's structure or ground state is in some doubt; see the notes after the results.", "structure": {"cell": {"a": 6.897, "b": 9.451, "c": 11.571, "alpha": 72.46, "beta": 83.69, "gamma": 83.03}, "sites": [["C", "2i", 0.0261, 0.1876, 0.4885], ["C", "2i", 0.0882, 0.1919, 0.6867], ["C", "2i", 0.1084, 0.7285, 0.2901], ["C", "2i", 0.167, 0.7511, 0.4965], ["C", "2i", 0.15, 0.1563, 0.5817], ["C", "2i", 0.1822, 0.5792, 0.1291], ["C", "2i", 0.2019, 0.4727, 0.0679], ["C", "2i", 0.2333, 0.7154, 0.3926], ["C", "2i", 0.2186, 0.9618, 0.1432], ["C", "2i", 0.235, 0.7296, 0.0865], ["C", "2i", 0.2751, 0.4831, 0.9481], ["C", "2i", 0.309, 0.8016, 0.9674], ["C", "2i", 0.3436, 0.604, 0.8595], ["C", "2i", 0.3568, 0.7463, 0.8695], ["H", "2i", 0.0969, 1.0262, 0.0917], ["H", "2i", 0.1517, 0.3654, 0.1206], ["H", "2i", 0.2171, 0.9892, 0.228], ["H", "2i", 0.2657, 0.7311, 0.5672], ["H", "2i", 0.2971, 0.1051, 0.5715], ["H", "2i", 0.2754, 0.3822, 0.9215], ["H", "2i", 0.3316, 0.9178, 0.9497], ["H", "2i", 0.3566, 0.9913, 0.0916], ["H", "2i", 0.392, 0.5868, 0.772], ["H", "2i", 0.4135, 0.8267, 0.788], ["O", "2i", -0.0136, 0.1934, 0.2935], ["O", "2i", 0.1771, 0.1893, 0.8727], ["O", "2i", 0.2704, 0.1088, 0.3652], ["O", "2i", 0.3856, 0.0891, 0.7591], ["O", "2i", 0.492, 0.6078, 0.2968], ["O", "2i", 0.4607, 0.3489, 0.5354], ["N", "2i", 0.0982, 0.1611, 0.3768], ["N", "2i", 0.2031, 0.8031, 0.1699], ["N", "2i", 0.2244, 0.1555, 0.777], ["N", "2i", 0.4337, 0.6543, 0.3845], ["S", "2i", 0.0784, 0.5387, 0.2764]], "relaxed_in": "r²SCAN+rVV10", "starting_structure": "a measured one from the Crystallography Open Database"}, "values": {"mean_charges_e": {"C": 0.15, "H": 0.11, "O": -0.52, "N": -0.09, "S": 0.21}, "charges_of_unlike_sites_e": {"C1": 0.35, "C2": 0.32, "C3": 0.37, "C4": 0.05, "C5": 0.06, "C6": -0.19, "C7": 0.02, "C8": 0.3, "C9": 0.31, "C10": 0.59, "C11": -0.02, "C12": -0.01, "C13": 0.01, "C14": 0.0, "H1": 0.06, "H2": 0.1, "H3": 0.11, "H4": 0.16, "H5": 0.18, "H6": 0.12, "H7": 0.1, "H8": 0.07, "H9": 0.11, "H10": 0.11, "N1": 0.26, "N2": -1.21, "N3": 0.27, "N4": 0.33}, "mean_basin_volumes_Å3": {"C": 9.7, "H": 5.8, "O": 15.9, "N": 7.6, "S": 25.4}}, "ground_state": {"method": "r²SCAN+rVV10", "program": "our DFT code", "energy_above_hull_meV_per_atom": 536, "magnetic_order": "none"}, "notes_on_the_results": {"notes": ["The basins leave out 3% of the cell, where the density is under 0.001 electrons per bohr³.", "The remaining notes are on the crystal's structure and ground state.", "Its volume ends 6% smaller than in the measured structure from which it began. The calculation leaves out thermal and zero-point expansion.", "In our tests on crystals of molecules, so narrow a gap in r²SCAN+rVV10 was typically 25 to 40% narrower than HSE06's, which may itself be too narrow."]}, "run_times": {"this_property": ["Our DFT code, r²SCAN+rVV10 single point with Bader charges (70 atoms, 60 k-points): 68 s on 16 vCPUs (Intel Xeon)."]}}